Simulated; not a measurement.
{"material": "amorphous SiO₂/largely crystalline HfO₂ with an oxide layer of Bi, at 10.9×10¹⁴ cations/cm²", "family": "thinner and thicker dipole layers between amorphous silica and largely crystalline hafnia", "design": {"dopant": "Bi", "codopant": null, "share": 50, "cations": 12}, "added_cations_1e14_per_cm2": {"Bi": 10.88}, "method": "Learned potentials made this structure. NEP89 quenched the two films, and PET-MAD relaxed them, and then, with every mass set to 25 u, melted the middle of the stack at 5000 K, held it at 3200 K for 4.5 ps, cooled it to 1400 K in 9 ps and then to 100 K, and relaxed it. r²SCAN at 500 eV (PAW, Γ point, dipole correction) then relaxed it for up to 12 steps, towards 0.12 eV/Å. Atoms tagged 0 stayed where the potentials put them, and those tagged 2 moved as one body. The undoped stacks' and crystalline oxides' values were calculated beforehand in the DFT code, with the same PAW files. A threshold shift is the vacuum step of a blank, which is the same stack with a layer of HfO₂, less this stack's. The blank's layer has as many cations as this one. What HSE06 adds to the blank is taken from a blank with eight. No cell was tested for whether bonds still join the silica to the hafnia.", "check_against_measurements": "At this dose the method failed its check. With La, Al and Y, mean shifts from the blank were 0.37 V off, where predicting no shift gives 0.29, though the three came out in the measured order. From the stack with no layer, which wasn't the check's zero, they were 0.20 V off. The measured values were interpolated or scaled from other doses, and the other elements and quantities are unchecked at this one. No measured shift was compared for Bi.", "limits": "There is no silicon channel, gate metal or fixed charge, and the layer was put at the interface by hand. The potentials have no explicit long-range electrostatics. PET-MAD's energies favour large dipoles more than r²SCAN's do, so it probably exaggerates differences between layers. The slab's free faces can set its gap. The melt's height is fixed by an assumed volume for each oxide, which the added thickness mostly repeats.", "note": "This is one small glass. Its step scatters from glass to glass by 0.6 to 1.2 V, depending on the layer, so only the mean of many is a prediction. A state's shares are as the DFT code divides it among the atoms, and another division would give other shares.", "zero_of_the_shifts": "The blank only adds HfO₂ to HfO₂, which should shift nothing, yet its vacuum step lies 0.41 ± 0.05 V from that of the stack with no layer, for an unknown cause. So the zero of these shifts is unsure by about that much, and those from the blank were mostly more negative than the measured ones.", "threshold_shift_of_all_cells_V": {"mean": -0.987, "standard_error": 0.062, "cells": 127, "mean_from_the_stack_with_no_layer": -0.577}, "r2SCAN": {"vacuum_step_hafnia_less_silica_eV": -0.592, "slab_gap_eV": 3.413, "highest_filled_state_shares": {"O": 0.8, "Si": 0.01, "Hf": 0.02, "Bi": 0.17}, "lowest_empty_state_shares": {"O": 0.47, "Si": 0.01, "Hf": 0.02, "Bi": 0.5}, "threshold_shift_V": -1.151, "largest_force_left_eV_per_angstrom": 0.291, "dopants": {"Bi": {"effective_coordination_number": 3.73, "oxygen_bond_angstrom": 2.198, "share_of_its_oxygens_on_Si": 0.24, "share_of_its_oxygens_on_Hf": 0.48}}, "Si_O_Si_bridges": 44, "oxygens_on_one_Si": 8, "O_O_bonds": 0}, "structure_from_the_learned_potentials": {"cell_angstrom": [10.5, 10.5, 31.0], "elements": "O O O O Si O O Si Si Si O O Si O O O O Si Si O O O O O Si Si O Si O O O O O Si Si Si O Si Si Si Si O O O O O O Si O O O O O O O O O O Si Si Si O O Si O O Si O O O Si O O O O O Hf O O Hf O O O O Hf O O O O O O O Hf O Hf O Hf O O Hf O O Hf Hf Hf Hf O Hf Hf O O Hf O O Hf O O O O O O Hf Hf O Hf O O O O O Hf Hf Hf O O Hf O Hf O O Hf O O O O Bi O O Bi O Bi O O Bi O O O O Bi O Bi Bi O O O Bi Bi Bi O Bi O O O Bi", "tags": "101101000001100010010001011001010111111110001101100101011110111010010001211112222122122111112211122211121112211212122121211121121212222212211222111111111111111111111111111111", "positions_angstrom": [[1.717, 6.628, 10.818], [8.428, 9.501, 7.311], [1.21, 2.743, 9.482], [3.5, 3.392, 13.261], [6.46, 1.243, 5.834], [8.696, 7.965, 12.21], [7.334, 5.438, 5.551], [0.918, 10.482, 6.348], [5.293, 10.36, 8.079], [8.407, 6.592, 6.01], [3.147, 2.494, 5.917], [1.344, 1.997, 13.92], [7.458, 7.99, 11.19], [2.041, 4.934, 5.888], [6.105, 4.55, 7.801], [6.341, 0.931, 7.427], [5.211, 10.325, 9.667], [0.314, 2.493, 8.161], [7.405, 8.448, 8.006], [1.786, 9.87, 10.048], [0.814, 1.424, 7.071], [8.409, 8.034, 5.179], [5.873, 8.886, 7.618], [4.838, 5.188, 10.057], [0.693, 5.272, 6.755], [5.254, 10.17, 11.272], [5.534, 1.21, 11.806], [3.574, 0.929, 5.963], [9.287, 2.164, 8.554], [5.236, 2.683, 9.53], [3.861, 0.274, 7.438], [3.802, 9.702, 11.781], [2.281, 0.068, 5.45], [0.486, 9.421, 9.168], [3.846, 4.93, 13.719], [2.194, 2.6, 12.728], [9.73, 2.599, 15.317], [0.724, 6.447, 9.549], [9.07, 1.411, 9.957], [0.611, 1.77, 15.371], [2.292, 10.304, 11.541], [7.872, 6.982, 7.502], [10.147, 10.115, 5.4], [5.003, 0.852, 5.164], [6.326, 9.068, 11.769], [10.454, 7.904, 9.468], [0.218, 3.897, 7.42], [6.208, 2.286, 10.776], [1.407, 9.728, 12.723], [9.927, 5.966, 5.984], [1.153, 6.205, 7.983], [6.858, 6.45, 11.195], [7.592, 0.254, 5.174], [2.529, 5.876, 13.581], [3.555, 4.084, 7.928], [7.51, 1.42, 10.311], [5.005, 5.478, 12.7], [8.708, 5.305, 14.292], [0.373, 3.554, 10.625], [6.264, 4.364, 6.169], [5.831, 5.234, 11.345], [9.822, 10.475, 9.762], [10.392, 5.037, 10.085], [4.898, 4.13, 8.842], [9.718, 2.471, 11.067], [6.743, 2.852, 5.72], [3.355, 4.049, 6.302], [1.296, 3.774, 11.945], [0.94, 9.397, 7.552], [4.732, 4.597, 5.614], [8.635, 9.6, 5.702], [7.599, 8.437, 9.622], [4.564, 9.563, 24.02], [8.334, 2.834, 20.073], [3.054, 9.939, 15.924], [5.657, 2.71, 19.91], [9.717, 4.377, 20.45], [7.332, 0.816, 25.78], [2.034, 9.561, 23.814], [0.792, 2.563, 25.402], [7.332, 7.819, 25.792], [4.633, 7.955, 18.307], [7.332, 4.312, 25.786], [4.889, 4.317, 25.828], [4.81, 0.815, 19.872], [4.889, 7.811, 25.831], [4.568, 2.565, 24.015], [8.453, 7.772, 22.175], [8.393, 0.844, 22.118], [8.442, 4.337, 22.166], [3.164, 4.302, 22.067], [3.128, 0.845, 22.264], [6.037, 2.564, 25.409], [9.811, 9.562, 24.023], [4.37, 4.291, 20.402], [0.659, 4.278, 21.964], [7.042, 2.574, 21.645], [4.89, 0.815, 25.831], [7.283, 6.072, 23.831], [6.036, 9.563, 25.412], [9.415, 4.641, 18.19], [3.184, 7.846, 22.151], [9.574, 7.652, 20.338], [0.787, 6.064, 25.405], [1.804, 2.531, 21.718], [2.035, 9.674, 21.757], [0.782, 7.82, 14.248], [3.449, 7.813, 24.3], [6.032, 6.064, 25.412], [0.699, 0.742, 21.481], [7.619, 6.305, 16.782], [8.696, 7.815, 24.313], [5.864, 4.257, 21.925], [7.282, 9.565, 23.827], [6.98, 6.002, 21.734], [4.566, 6.065, 24.012], [10.144, 4.317, 25.833], [0.658, 2.932, 19.829], [2.086, 7.816, 25.778], [3.184, 2.338, 20.236], [9.812, 6.067, 24.019], [1.77, 6.101, 21.651], [7.144, 9.57, 21.701], [3.228, 9.606, 20.106], [3.452, 4.314, 24.297], [8.505, 9.422, 20.172], [2.484, 7.098, 16.399], [2.039, 2.566, 23.814], [5.805, 9.416, 20.093], [2.086, 4.31, 25.771], [2.071, 2.446, 18.391], [3.454, 0.814, 24.297], [8.7, 4.315, 24.312], [10.145, 0.815, 25.831], [9.815, 2.567, 24.019], [0.791, 9.561, 25.404], [5.84, 9.352, 15.955], [8.702, 0.814, 24.309], [2.085, 0.811, 25.768], [3.132, 6.142, 20.202], [4.501, 7.747, 20.439], [2.036, 6.07, 23.818], [10.143, 7.812, 25.836], [7.288, 2.569, 23.825], [0.717, 8.14, 21.429], [6.576, 8.878, 17.921], [5.606, 5.955, 20.074], [0.33, 0.174, 15.536], [9.657, 0.895, 19.958], [0.384, 6.021, 20.174], [7.339, 4.403, 17.954], [6.564, 3.739, 11.464], [7.086, 3.322, 16.179], [2.183, 9.525, 17.931], [8.306, 6.03, 20.2], [4.469, 5.073, 15.183], [1.556, 2.461, 16.483], [3.357, 4.111, 18.38], [0.644, 6.232, 12.676], [3.494, 0.916, 18.058], [4.86, 0.709, 16.24], [9.904, 6.48, 16.882], [0.958, 0.63, 18.57], [9.906, 7.922, 18.352], [5.92, 0.83, 21.631], [4.043, 5.899, 17.188], [9.966, 9.517, 13.912], [7.387, 6.929, 14.666], [8.906, 8.136, 15.355], [2.898, 8.214, 14.604], [5.923, 7.765, 21.917], [5.964, 0.478, 18.124], [2.484, 1.44, 11.647], [8.056, 3.291, 14.371]]}, "structure_after_r2SCAN": {"cell_angstrom": [10.5, 10.5, 31.0], "elements": "O O O O Si O O Si Si Si O O Si O O O O Si Si O O O O O Si Si O Si O O O O O Si Si Si O Si Si Si Si O O O O O O Si O O O O O O O O O O Si Si Si O O Si O O Si O O O Si O O O O O Hf O O Hf O O O O Hf O O O O O O O Hf O Hf O Hf O O Hf O O Hf Hf Hf Hf O Hf Hf O O Hf O O Hf O O O O O O Hf Hf O Hf O O O O O Hf Hf Hf O O Hf O Hf O O Hf O O O O Bi O O Bi O Bi O O Bi O O O O Bi O Bi Bi O O O Bi Bi Bi O Bi O O O Bi", "tags": "101101000001100010010001011001010111111110001101100101011110111010010001211112222122122111112211122211121112211212122121211121121212222212211222111111111111111111111111111111", "positions_angstrom": [[1.601, 6.64, 10.865], [8.428, 9.501, 7.311], [1.211, 2.734, 9.476], [3.54, 3.433, 13.171], [6.46, 1.243, 5.834], [8.76, 7.95, 12.049], [7.334, 5.438, 5.551], [0.918, 10.482, 6.348], [5.293, 10.36, 8.079], [8.407, 6.592, 6.01], [3.147, 2.494, 5.917], [1.502, 2.0, 13.966], [7.453, 7.993, 11.146], [2.041, 4.934, 5.888], [6.105, 4.55, 7.801], [6.341, 0.931, 7.427], [5.212, 10.328, 9.666], [0.314, 2.493, 8.161], [7.405, 8.448, 8.006], [1.77, 9.84, 10.064], [0.814, 1.424, 7.071], [8.409, 8.034, 5.179], [5.873, 8.886, 7.618], [4.803, 5.198, 10.041], [0.693, 5.272, 6.755], [5.26, 10.174, 11.272], [5.534, 1.216, 11.8], [3.574, 0.929, 5.963], [9.287, 2.164, 8.554], [5.229, 2.68, 9.518], [3.861, 0.274, 7.438], [3.81, 9.69, 11.777], [2.281, 0.068, 5.45], [0.476, 9.411, 9.17], [3.778, 4.985, 13.672], [2.226, 2.607, 12.695], [9.726, 3.172, 14.427], [0.679, 6.439, 9.549], [9.065, 1.409, 9.954], [0.253, 2.06, 15.048], [2.295, 10.294, 11.55], [7.872, 6.982, 7.502], [10.147, 10.115, 5.4], [5.003, 0.852, 5.164], [6.362, 9.093, 11.768], [10.42, 7.898, 9.421], [0.218, 3.897, 7.42], [6.195, 2.301, 10.772], [1.407, 9.755, 12.751], [9.927, 5.966, 5.984], [1.153, 6.205, 7.983], [6.815, 6.479, 11.15], [7.592, 0.254, 5.174], [2.428, 5.873, 13.538], [3.555, 4.084, 7.928], [7.504, 1.444, 10.31], [4.948, 5.56, 12.67], [8.077, 5.424, 14.123], [0.366, 3.539, 10.619], [6.264, 4.364, 6.169], [5.788, 5.268, 11.333], [9.81, 10.469, 9.753], [10.364, 5.009, 10.056], [4.898, 4.13, 8.842], [9.722, 2.451, 11.061], [6.743, 2.852, 5.72], [3.355, 4.049, 6.302], [1.3, 3.751, 11.921], [0.94, 9.397, 7.552], [4.732, 4.597, 5.614], [8.635, 9.6, 5.702], [7.583, 8.469, 9.601], [3.985, 9.777, 23.864], [7.747, 3.102, 19.876], [2.39, 10.063, 15.807], [5.097, 2.906, 19.751], [9.186, 4.596, 20.328], [6.754, 1.03, 25.624], [1.456, 9.775, 23.658], [0.214, 2.777, 25.246], [6.753, 8.033, 25.636], [4.077, 8.141, 18.191], [6.753, 4.526, 25.63], [4.31, 4.531, 25.673], [4.234, 1.026, 19.719], [4.31, 8.025, 25.675], [3.989, 2.779, 23.859], [7.89, 7.992, 22.012], [7.826, 1.07, 21.939], [7.875, 4.545, 22.01], [2.599, 4.499, 21.912], [2.555, 1.05, 22.101], [5.459, 2.778, 25.253], [9.232, 9.776, 23.867], [3.814, 4.487, 20.265], [0.103, 4.484, 21.833], [6.472, 2.784, 21.484], [4.312, 1.03, 25.675], [6.705, 6.286, 23.675], [5.457, 9.777, 25.256], [8.973, 4.857, 18.106], [2.616, 8.058, 21.994], [9.026, 7.864, 20.184], [0.208, 6.278, 25.249], [1.239, 2.728, 21.57], [1.455, 9.885, 21.613], [0.551, 7.832, 14.138], [2.871, 8.027, 24.144], [5.453, 6.278, 25.256], [0.118, 0.938, 21.308], [7.221, 6.474, 16.679], [8.118, 8.029, 24.158], [5.298, 4.458, 21.773], [6.703, 9.779, 23.671], [6.426, 6.212, 21.577], [3.988, 6.279, 23.856], [9.566, 4.531, 25.677], [0.089, 3.117, 19.702], [1.507, 8.031, 25.622], [2.622, 2.527, 20.084], [9.234, 6.281, 23.863], [1.224, 6.313, 21.509], [6.587, 9.777, 21.542], [2.648, 9.801, 19.946], [2.874, 4.529, 24.141], [7.947, 9.625, 19.997], [2.124, 7.113, 16.262], [1.46, 2.78, 23.658], [5.245, 9.621, 19.941], [1.507, 4.524, 25.615], [1.494, 2.633, 18.246], [2.876, 1.028, 24.141], [8.121, 4.53, 24.156], [9.567, 1.029, 25.676], [9.236, 2.781, 23.863], [0.212, 9.775, 25.248], [5.147, 9.477, 15.814], [8.124, 1.029, 24.153], [1.507, 1.025, 25.612], [2.574, 6.336, 20.052], [3.944, 7.943, 20.308], [1.458, 6.284, 23.662], [9.565, 8.026, 25.68], [6.709, 2.783, 23.669], [0.15, 8.356, 21.288], [5.984, 9.093, 17.779], [5.046, 6.157, 19.941], [-0.383, 0.59, 15.216], [9.082, 1.108, 19.771], [-0.164, 6.239, 20.052], [6.933, 4.464, 17.852], [6.516, 3.769, 11.452], [7.162, 3.19, 16.242], [1.58, 9.648, 17.85], [7.756, 6.253, 20.039], [4.39, 5.14, 15.145], [0.906, 2.717, 16.384], [2.805, 4.291, 18.232], [0.506, 6.17, 12.693], [2.9, 1.098, 17.892], [4.194, 0.849, 16.075], [9.476, 6.651, 16.786], [0.399, 0.787, 18.452], [9.491, 8.152, 18.213], [5.353, 1.038, 21.469], [3.66, 6.024, 17.124], [9.703, 9.506, 13.706], [6.905, 7.071, 14.633], [8.557, 8.254, 15.152], [2.637, 8.337, 14.534], [5.362, 7.977, 21.772], [5.357, 0.665, 17.951], [2.506, 1.43, 11.625], [7.687, 3.382, 14.259]]}, "run_times": ["melt and quench of 2 cells with the learned potential PET-MAD, 64 runs (174 atoms): 2,103 to 5,799 s each on 4 vCPUs (AMD EPYC, Intel Xeon).", "r²SCAN relaxation, 127 runs (174 atoms): 125 to 728 s each on 16 vCPUs (AMD EPYC, Intel Xeon).", "HSE06 single point, 4 runs (174 atoms): 515 to 901 s each on 16 vCPUs (AMD EPYC)."]}